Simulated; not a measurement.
{"formula": "As2O5", "space_group": "P2_12_12_1", "property": "lattice thermal conductivity", "of": {"temperature_K": 600}, "method": {"name": "the phonons' Boltzmann equation with three-phonon, four-phonon and isotope scattering, and wave-like tunnelling between branches, on forces from r²SCAN", "program": "The DFT code, phono3py 4.13 and FourPhonon 1.3, with our own scripts for the force constants", "known_error": "In our test of r²SCAN near 300 K on 7 crystals with such strongly damped phonons, it was typically a factor of 1.4 from the measured value, and mostly too low."}, "notes": ["The conductivity is a mean over directions, for the perfect lattice as it is at 0 K, whether or not that survives to this temperature.", "The force constants were fitted to the forces in 70 randomly displaced supercells, with Born charges found by perturbation theory with r²SCAN.", "The strongest bonds set the cubic forces' share, which says little of a loosely held atom.", "The carriers' medians are weighted by the heat that each mode carries, and that of the free path needn't be the product of the other two. These medians follow whichever modes still carry the heat, so more scattering can raise them.", "The carriers' speed along a direction is only its part that way, and the figures that name no direction are of the mean.", "Branches are counted from the lowest at each wavevector.", "The phonons' mesh has 225 wavevectors, and a listed mode's share of the heat is that of all its equivalent wavevectors together. The modes nearest Γ also stand for the longer waves that the mesh misses, so their shares, and those of the lowest frequencies, depend on the mesh. The four-phonon rates are sampled at random, so the lifetime and share of a mode that is scattered mostly that way can be far off.", "Tunnelling between branches is in the conductivity, and is left out of the shares of the heat and of the medians.", "An element's sites are numbered in the order in which the structure lists them.", "Wavevectors q are in the reciprocal axes of the conventional cell.", "The remaining notes are on the crystal's structure and ground state.", "The gap in r²SCAN is typically 20 to 30% too narrow, by our tests."], "caution": "Some of these results are doubtful; see the notes after them.", "values": {"conductivity_W_per_m_K": 2.4, "conductivity_by_axis_W_per_m_K": {"a": 4.0, "b": 1.4, "c": 1.7}, "isotopically_pure_conductivity_W_per_m_K": 2.4, "conductivity_in_100_nm_grains_W_per_m_K": 2.1, "conductivity_by_axis_within_one_100_nm_grain_W_per_m_K": {"a": 3.6, "b": 1.3, "c": 1.5}, "frequency_below_which_heat_is_carried_in_100_nm_grains_cm-1": {"50%": 99, "90%": 278}, "percent_of_heat_by_the_lowest_three_branches_in_100_nm_grains": 44, "lattice_thermal_diffusivity_mm2_per_s": 0.79, "isochoric_heat_capacity_MJ_per_m3_K": 3.01, "heat_carriers": {"median_free_path_nm": 6.2, "median_speed_km_per_s": 2.8, "median_lifetime_ps": 2.3, "percent_of_heat_capacity_that_carries_half_the_heat": 1.4}, "heat_carriers_along_the_best_direction": {"median_speed_km_per_s": 2.5, "median_lifetime_ps": 2.5, "percent_of_heat_capacity_that_carries_half_the_heat": 0.93}, "heat_carriers_along_the_worst_direction": {"median_speed_km_per_s": 1.8, "median_lifetime_ps": 1.8, "percent_of_heat_capacity_that_carries_half_the_heat": 0.7}, "frequency_below_which_heat_is_carried_cm-1": {"50%": 89, "90%": 254}, "percent_of_heat_by_frequency_cm-1": {"0 to 50": 25, "50 to 100": 32, "100 to 150": 22, "150 to 200": 7, "200 to 250": 4, "250 to 300": 2, "300 to 350": 2, "350 to 400": 1, "400 to 450": 0, "over 450": 5}, "percent_of_heat_by_branch": {"1": 15, "2": 21, "3": 14, "4": 8, "5": 8, "6": 3, "7 to 84": 32}, "modes_that_carry_the_most_heat": [{"branch": 2, "at": "q = (1/9, 0, 0)", "equivalent_wavevectors": 2, "frequency_cm-1": 32, "speed_km_per_s": 4.2, "lifetime_ps": 19, "percent_of_heat": 4.0}, {"branch": 3, "at": "q = (0, 0, 1/5)", "equivalent_wavevectors": 2, "frequency_cm-1": 44, "speed_km_per_s": 5.5, "lifetime_ps": 9.4, "percent_of_heat": 3.3}, {"branch": 1, "at": "q = (1/9, 0, 0)", "equivalent_wavevectors": 2, "frequency_cm-1": 31, "speed_km_per_s": 3.7, "lifetime_ps": 18, "percent_of_heat": 3.1}, {"branch": 4, "at": "q = (1/9, 0, 0)", "equivalent_wavevectors": 2, "frequency_cm-1": 56, "speed_km_per_s": 6.3, "lifetime_ps": 6.2, "percent_of_heat": 3.0}, {"branch": 1, "at": "q = (1/9, 0, 1/5)", "equivalent_wavevectors": 4, "frequency_cm-1": 38, "speed_km_per_s": 3.3, "lifetime_ps": 13, "percent_of_heat": 2.9}, {"branch": 2, "at": "q = (0, 0, 1/5)", "equivalent_wavevectors": 2, "frequency_cm-1": 32, "speed_km_per_s": 4.0, "lifetime_ps": 11, "percent_of_heat": 2.1}, {"branch": 2, "at": "q = (2/9, 1/5, 1/5)", "equivalent_wavevectors": 8, "frequency_cm-1": 69, "speed_km_per_s": 3.9, "lifetime_ps": 4.4, "percent_of_heat": 2.0}, {"branch": 3, "at": "q = (0, 1/5, 0)", "equivalent_wavevectors": 2, "frequency_cm-1": 32, "speed_km_per_s": 3.9, "lifetime_ps": 11, "percent_of_heat": 2.0}], "heat_capacity_weighted_anharmonic_linewidth_percent_of_frequency": 4.1, "cubic_forces_at_classical_thermal_displacements_percent_of_harmonic": 18, "four_phonon_percent_of_heat_carrying_phonons_scattering": 27, "tunnelling_percent_of_conductivity": 28}, "structure": {"cell": {"a": 4.643, "b": 8.49, "c": 8.692}, "sites": [["As", "4a", 0.1156, 0.0326, 0.284], ["As", "4a", 0.1221, 0.6528, 0.902], ["O", "4a", 0.0492, 0.0049, 0.4748], ["O", "4a", 0.0965, 0.3161, 0.5408], ["O", "4a", 0.1392, 0.1088, 0.7538], ["O", "4a", 0.1755, 0.52, 0.3306], ["O", "4a", 0.2109, 0.2233, 0.2525]], "relaxed_in": "r²SCAN", "starting_structure": "a measured one from the Crystallography Open Database"}, "ground_state": {"method": "r²SCAN", "program": "dft", "energy_above_hull_meV_per_atom": 0, "magnetic_order": "none"}, "notes_on_the_results": {"notes": ["The conductivity would be 42% higher without four-phonon scattering, and 2% lower in the relaxation-time approximation.", "Our own correction for the longest sound waves, which phono3py's mesh samples poorly, gives 9% of the conductivity.", "The grains' walls are taken to scatter every phonon. The conductivity in grains includes 0.66 W/(m K) of tunnelling, which was calculated again with the walls' scattering added to the modes' widths. The values by axis within one grain include tunnelling.", "Tunnelling isn't calculated again for the mean values without four-phonon scattering and with one isotope of each element, but is held at 0.65 W/(m K).", "By the fitted force constants, the lowest optical mode at Γ is 37 cm⁻¹, with 67% of its kinetic energy on O (24% on O4 and 22% on O3) and 33% on As (19% on As1 and 13% on As2); and the lowest mode of the waves that double the cell, at q = (0, 1/2, 1/2), is 48 cm⁻¹, with 76% of its kinetic energy on O (29% on O3 and 21% on O4) and 24% on As (18% on As1). Under 40 cm⁻¹ the fit can be off by tens of cm⁻¹, and can hide a weak instability. A mode can be low because its atoms are heavy, so these shares needn't show which atom is held most loosely.", "At 600 K its phonons are strongly damped. Heat then also shifts their frequencies, which is left out, and can change the value by a third or more.", "A separate calculation of its harmonic spectrum, by frozen waves, found no imaginary mode at its own wavevectors."]}, "run_times": {"this_property": ["Drawing of randomly displaced supercells: 3 s on 4 vCPUs (AMD EPYC).", "r²SCAN single point, 74 runs: from 7 s (84 atoms, 4 k-points) to 37 s (140 atoms, 2×2×2 k-mesh) on 16 vCPUs, summing to 19 min.", "r²SCAN DFPT permittivity and Born charges with their ground state (28 atoms, 54 k-points, further k-points of its own for the field's response): 74 s on 16 vCPUs (AMD EPYC).", "phono3py and FourPhonon, phonon Boltzmann transport with three-phonon scattering and randomly sampled four-phonon processes, after a fit of force constants to given forces (28 atoms, 225 three-phonon q-points): 5.6 min on 16 vCPUs (AMD EPYC).", "Together these used 7.0 vCPU-hours."]}}